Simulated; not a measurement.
{"formula": "Ir", "space_group": "P6_3/mmc", "property": "phonon-limited electrical resistivity", "method": {"name": "Harmonic phonons and their coupling to the electrons by linear response in r²SCAN, without spin–orbit coupling, and then the Boltzmann equation, whose result our own script scales to the converged plasma energy", "program": "dft", "known_error": "In our tests it gave 0.8 to 1.4 times the measured resistivities of 15 elements, and over twice that of Cd."}, "notes": ["The mesh of phonons stands for a supercell 14 Å wide. The electrons' smearing of 0.4 eV, with which the phonons were calculated, can hide a weak charge-density wave. For the sums over the Fermi surface, the phonons and their coupling were interpolated onto a much denser mesh.", "The resistivity that is given without an axis is the inverse of the conductivity's mean over directions, the mean free path is a mean too, and the plasma energy a root mean square.", "Spin–orbit coupling is left out, which may matter with Ir.", "In our tests on 20 superconductors, λ in r²SCAN was typically 1.5 times the value inferred from experiment."], "caution": "Some of these results are doubtful; see the notes after them.", "values": {"resistivity_300K_microohm_cm": 8.0, "resistivity_by_axis_300K_microohm_cm": {"a": 7.9, "c": 8.2}, "resistivity_rise_300K_percent_per_K": 0.36, "resistivity_77K_microohm_cm": 1.2, "resistivity_of_8nm_wire_along_best_of_three_axes_300K_microohm_cm": 12, "current_weighted_mean_free_path_300K_nm": 6.0, "drude_lifetime_300K_fs": 7.8, "electronic_thermal_conductivity_by_wiedemann_franz_300K_W_per_m_K": 92, "plasma_energy_eV": 8.9, "plasma_energy_by_axis_eV": {"a": 9.0, "c": 8.6}, "root_mean_square_fermi_speed_1e6_m_per_s": 0.67, "states_of_both_spins_at_fermi_level_per_eV_per_atom": 0.95, "electron_phonon_coupling_lambda": 0.49, "transport_electron_phonon_coupling": 0.55, "phonon_energy_below_which_half_of_the_transport_coupling_lies_meV": 17, "phonon_energy_below_which_half_of_the_resistivity_at_77K_lies_meV": 17}, "measured": ["Measured on Ir (Fm-3m): electron–phonon coupling constant 0.34 (by McMillan's formula, from Tc and Debye temperature with mu* = 0.13).", "Measured on Ir (fcc, Fm-3m): electron–phonon coupling constant 0.35.", "Measured on Ir (fcc, Fm-3m): resistivity 4.7 μΩ cm (298 K).", "Measured on Ir (Fm-3m): resistivity 5.29 μΩ cm (291 K).", "Measured on Ir (Fm-3m): resistivity 5.3 μΩ cm (298 K, near room temperature).", "Measured on Ir (Fm-3m): resistivity 5.3 μΩ cm (293 K).", "Measured on Ir (Fm-3m): resistivity 5.1 μΩ cm (295 K, residual resistivity subtracted).", "Measured on Ir (Fm-3m): resistivity 5.29 μΩ cm (electrical conductivity)."], "structure": {"cell": {"a": 2.721, "c": 8.878}, "sites": [["Ir", "2a", 0, 0, 0], ["Ir", "2c", "1/3", "2/3", 0.25]], "relaxed_in": "r²SCAN", "starting_structure": "a calculated one from the Open Quantum Materials Database"}, "ground_state": {"method": "r²SCAN", "program": "dft", "energy_above_hull_meV_per_atom": 40, "magnetic_order": "none"}, "notes_on_the_results": {"notes": ["In μΩ cm, the resistivity is 1207 times the transport coupling, λ_tr, over the square of the plasma energy in eV, times 0.96 for how fully 300 K excites the phonons, and times 0.98 for the rest: the current favours the states that scatter least, and the bands change within kT of the Fermi level. The rise with temperature and the value at 77 K are by Ziman's formula, which at 77 K lay 10 to 80% above the full Boltzmann equation in our tests.", "The wire is a square one along a, the best of three directions at right angles, whose walls scatter every electron diffusely. Wires in other directions may differ: in our two tests on cubic metals, they gave up to 7% more in NiAl, and about twice as much in ReO₃.", "The mean free path isn't scaled to the converged plasma energy, and its convergence with the mesh for the Fermi surface wasn't checked. With an eighth of the points on the mesh for the Fermi surface, the resistivity comes out within 1%, and the wire's differs by under 1%. The full mesh's density of states is within 3% of the converged one. The phonons' own mesh wasn't refined. At q = (0.5, 0, 0) and q = (0.5, 0, 0.5) in the reciprocal axes of the cell that is given, where a distortion would double the primitive cell, the phonons are merely interpolated, so an instability there could be missed.", "The remaining notes are on the crystal's structure and ground state.", "Another structure of this formula, a measured one (COD 9008470) in space group Fm-3m, lies 40 meV per atom below the crystal."]}, "run_times": {"this_property": ["r²SCAN single point (4 atoms, 243 k-points): 3 s on 4 vCPUs (AMD EPYC).", "r²SCAN relaxation (4 atoms, 980 k-points, 5 steps): 9 s on 4 vCPUs (Intel Xeon).", "r²SCAN relaxation (4 atoms, 4,608 k-points, 3 steps): 8 s on 16 vCPUs (Intel Xeon).", "r²SCAN DFPT electron–phonon coupling with its ground state, Boltzmann resistivity and Eliashberg equations (4 atoms, 400 k-points, 50-point q-mesh, 10,800-point fine k- and q-mesh): 6.7 min on 16 vCPUs (Intel Xeon).", "Together these used 1.8 vCPU-hours."]}}